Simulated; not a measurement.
{"formula": "Pr2Pd2Pb", "space_group": "P4/mbm", "property": "optical response and colour of a metal", "method": {"name": "r²SCAN", "program": "our DFT code", "known_error": "In our tests on 21 metals, its reflectance near 633 nm missed the measured one by 4 percentage points in the median, but by 19 to 28 in copper, TiN and AuAl₂, and in an earlier test by 38 in VN."}, "notes": ["The spectrum is that of independent particles, without local fields or spin–orbit coupling. The free electrons' damping isn't calculated, but taken as 0.1 eV. The transitions between bands are smeared by 0.1 eV, and their lifetimes, which would smooth peaks and dips, are left out.", "A reflectance is a flat surface's at normal incidence, and the colour is that of its mirror reflection in daylight. They and ε are means over polarisations. The film is free-standing and has that mean ε, and the sunlight is AM1.5G. The sphere is far smaller than the wavelength, and a value for a range is a mean over photon energy. The dip is the lowest clear local minimum from 390 to 750 nm, and its place is only rough.", "The 4f electrons of Pr are held in the core, so every transition from or to them is missing.", "The lowest plasmon is taken as the first energy at which ε₁ rises through zero with an ε₂ under 2, or under 5 if that zero is sharp. The strongest peak of energy loss can lie far higher. Over 8 eV ε₁ often grazes zero, so the plasmon can be many eV wide, and another zero could have counted. Its energy hasn't been tested against measurement.", "The remaining notes are on the crystal's structure and ground state.", "Pr is calculated as trivalent, with its 4f electrons held in the core, so their moment and levels are left out. Its PAW file is pslibrary's, regenerated with an added f projector that was set by agreement with VASP.", "The ground state's values with spin–orbit coupling are our DFT code's without it, plus the changes that VASP finds in r²SCAN, since our DFT code can't add it with our PAW files that hold 4f electrons in the core."], "structure": {"cell": {"a": 7.996, "c": 3.858}, "sites": [["Pr", "4g", 0.1769, 0.6769, 0], ["Pd", "4h", 0.3773, 0.8773, 0.5], ["Pb", "2b", 0, 0, 0.5]], "relaxed_in": "r²SCAN", "starting_structure": "a measured one from the Crystallography Open Database"}, "values": {"unscreened_plasma_energy_of_free_electrons_eV": 3.76, "least_unscreened_plasma_energy_over_polarisations_eV": 3.29, "polarisation_of_plasmon_and_onset": "along c", "lowest_plasmon_eV": 10.36, "interband_onset_eV": null, "reflectance_percent": {"450 nm": 54, "550 nm": 45, "633 nm": 48, "650 nm": 48}, "permittivity_at_633_nm": {"ε1": 1.5, "ε2": 16}, "dip_in_reflectance": {"wavelength_nm": 560, "reflectance_percent": 45}, "interband_ε2": {"0.5 eV": 75, "0.75 eV": 38, "1 eV": 31, "1.25 eV": 21, "1.5 eV": 21, "2 eV": 15, "3 eV": 16, "5 eV": 6.9}, "colour_CIELAB": {"L*": 74, "a*": 3, "b*": -7, "C*": 7}, "sunlight_absorbed_by_an_opaque_piece_percent": 44, "daylight_through_a_10_nm_film_percent": 28, "width_of_hyperbolic_range_eV": 0.0, "absorption_of_a_small_sphere_in_water_um2_per_um3": {"400 to 700 nm": 14, "700 to 1350 nm": 6.6}, "mean_interband_ε2_from_800_to_2500_nm": 34}, "ground_state": {"method": "r²SCAN", "program": "our DFT code", "energy_above_hull_meV_per_atom": 0, "magnetic_order_without_4f_moments": "none"}, "notes_on_the_results": {"notes": ["The free electrons' plasma energy is 3.76 eV (3.3 across c and 4.6 along c). The plasmon is given for light polarised along c, where the crystal conducts best. That polarisation's ε₁ first rises through zero at 1.79 eV, but with an ε₂ of 12 that is too damped to count as a plasmon. The lowest zero that is sharp, or has little loss, is the plasmon at 10.36 eV.", "Up to 8 eV, the mean ε₂ of the transitions between bands has a local peak of 20 at 2.6 eV. For light polarised along c, the ε₂ of the transitions between bands is already over 1 at 0.3 eV, the lowest energy that is looked at, so no onset is given. A clear window, in which it stays under 1 just above the plasmon, is looked for only where the plasmon lies under 5 eV.", "At 633 nm, by axis, ε is 0.41 + 18i across c and 3.5 + 11i along c. Depending on the polarisation, it reflects 52% across c and 39% along c, a contrast of 13 points.", "The absorption of a small sphere of it in water has no strong, clear peak between 0.5 and 5 eV, but rises to 77 μm² per μm³ by 5 eV. The sphere's plasmon needs ε₁ near −3.5 and a small ε₂.", "From 2.60 eV to 2.81 eV, ε₁ is negative for one polarisation and positive for another, and that is the widest of several such stretches. But to count as hyperbolic it has to be larger in size than ε₂ in both, and no such range is 0.05 eV wide. Within that stretch it comes nearest at 2.76 eV, where ε is −1.7 + 17i across c and 2.4 + 25i along c."]}, "run_times": {"this_property": ["Our DFT code, r²SCAN single point with independent-particle optics (10 atoms, 252 k-points, 109 empty bands): 45 min on 4 vCPUs (AMD EPYC)."]}}